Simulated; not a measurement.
{"property": "binding energies and charge levels of a defect pair", "host": "zinc-blende GaSb", "formula": "GaSb", "space_group": "F-43m", "defect": "Ga on a site of Sb next to Ga on a site of Sb", "symbol": "Ga_Sb–Ga_Sb", "method": "The defects' values and the gaps are calculated by DFT, and not measured. The main ones are the hybrid HSE06's, with r²SCAN's beside them where those were obtained. The program is the DFT code, a plane-wave PAW code, at 420 eV, with one mean-value k-point in each supercell. In every functional the cell is held at r²SCAN's lattice, and the host's sites and the distances between them are r²SCAN's. At each charge r²SCAN relaxed many starts in the small cell (sites, bonds made or broken, spins and random moves), and the best of those in the main cell. HSE06 then relaxed the best few at the charges that might be stable, with further starts where a carrier might settle on one atom. In the main cell the lowest states' energies add r²SCAN's change from that k-point to a 2×2×2 mesh. Charged cells have Kumagai and Oba's correction (Phys. Rev. B 89, 195205), by our own code, with the static permittivity. Band edges are the perfect crystal's in the same functional, a hybrid's from a coarse mesh plus r²SCAN's change to a fine one, and they aren't shifted to the measured gap. As a check of the size, r²SCAN's lowest structures were relaxed again in the large cell. There is no spin–orbit coupling, dispersion term or vibrational energy. Each run's spin is collinear and fixed. Open shells with no net spin were tried only on dangling bonds in a covalent crystal, or where some moments had turned over by themselves. Holes on separate anions were mostly tried only with parallel spins, so their net spin is undecided.", "known_error": "Against 60 measured levels of pairs, most of them in Si and none a deep one in an oxide, this method's HSE06 missed by 0.09 eV on average and by at most 0.42, so close levels or spins may be in the wrong order, and 14 of the 60 came out metastable or at or beyond a band's edge. Against 18 measured binding energies HSE06 missed by 0.21 eV on average and by at most 0.74, nearly always binding too strongly. Other functionals' values weren't checked against measurements. Levels in wide-gap oxides and nitrides are probably less sure, since they move with the share of exact exchange. The large cell moved about 95% of r²SCAN's levels and bindings by 0.09 eV or less, though it tends to move a layered host's further. Searching 61 defects again, with three times the random moves, found a lower state in HSE06 for 5 of them, by 0.2 to 0.5 eV, and at 7 of 183 stable charges.", "definitions": "The two parts are nearest neighbours of their kinds of site, and an interstitial lies beside its partner or on an atom beside it. A binding energy is the separate parts' energy less the pair's, so it's positive where they attract. At a fixed charge the parts share it in the cheapest way that their counted states allow, which may leave a hole (h⁺) or an electron (e⁻) to the crystal. At a given Fermi level each has its own stable charge, and electrons come and go at that level. A neutral defect is the lowest of its neutral state and its charged ones with their carriers given to the crystal, at the band's edge or self-trapped. Each charge has the lowest sites, shape and spin that were found for it, so a level may join states on unlike sites. Levels are thermodynamic. Stable charges, structures and unlabelled values are HSE06's. A level at or just beyond an edge is of a localised state, and may lie inside the real gap, above all where HSE06's is too narrow. Another functional's values are for the same charges, from its own valence band, and may lie outside its own gap. They're left out where no such state was obtained in it, or its lowest isn't counted. A state isn't counted if a carrier has over 30% of its weight spread on the far half of the atoms, so shallow, hydrogen-like levels are missing, and such a donor or acceptor shows as charged across the gap. Nor is one in which the host breaks down at an extreme charge, by joining its anions with more holes than the parts bring or by further atoms leaving their sites, though most that have a milder charge's shape do count, as do most pairs with v_O at +2. Such states weren't searched in full. A state's energy is its cell's less the perfect cell's, with its electrons exchanged at the valence band's top and no reservoir for its atoms. Its nearest atoms are in Å from its middle. An atom's moment is the spin in its share of the cell, which can be a neighbour's dangling bond's. A small v is a vacancy.", "notes_with_values_in_HSE06_unless_they_name_another_method": ["Some of these results are doubtful; see the notes after them."], "band_gap_eV": {"HSE06": 0.76, "r2SCAN": 0.41}, "binding_energies": {"at_fixed_charge": [{"reaction": "Ga_Sb(-1) + Ga_Sb(-1) → Ga_Sb–Ga_Sb(-2)", "binding_eV": {"HSE06": 0.17}}, {"reaction": "Ga_Sb(-2) + Ga_Sb(-1) → Ga_Sb–Ga_Sb(-3)", "binding_eV": {"HSE06": -0.24}}], "by_fermi_level_in_HSE06": [{"fermi_level": "the valence band's top", "reaction": "Ga_Sb(0) + Ga_Sb(0) + 2 e⁻ → Ga_Sb–Ga_Sb(-2)", "binding_eV": {"HSE06": -0.01}}, {"fermi_level": "mid-gap", "reaction": "Ga_Sb(-2) + Ga_Sb(-2) → Ga_Sb–Ga_Sb(-2) + 2 e⁻", "binding_eV": {"HSE06": -0.13}}, {"fermi_level": "the conduction band's bottom", "reaction": "Ga_Sb(-2) + Ga_Sb(-2) → Ga_Sb–Ga_Sb(-3) + e⁻", "binding_eV": {"HSE06": -0.76}}], "between_neutral_defects_in_HSE06": {"binding_eV": {"HSE06": -0.01}, "with_their_carriers_in_the_crystal": ["Ga_Sb–Ga_Sb(-2)"]}}, "stable_charges_in_HSE06": [-2, -3], "charge_transition_levels": [{"transition": "(-2/-3)", "above_valence_band_eV": {"HSE06": 0.63, "r2SCAN": 0.44, "r2SCAN_in_the_large_cell": 0.42}, "below_conduction_band_in_HSE06_eV": 0.12}], "levels_at_or_just_beyond_an_edge_in_HSE06": [{"transition": "(-3/-4)", "above_valence_band_eV": {"HSE06": 0.85, "r2SCAN": 0.67, "r2SCAN_in_the_large_cell": 0.64}, "below_conduction_band_in_HSE06_eV": -0.09}], "parts_alone": {"Ga_Sb": {"stable_charges_in_HSE06": [0, -1, -2], "charge_transition_levels": [{"transition": "(0/-1)", "above_valence_band_eV": {"HSE06": 0.09}, "below_conduction_band_in_HSE06_eV": 0.67}, {"transition": "(-1/-2)", "above_valence_band_eV": {"HSE06": 0.23}, "below_conduction_band_in_HSE06_eV": 0.53}]}}, "states": [{"method": "HSE06", "charge": 0, "stable_for_fermi_levels_eV": null, "net_spin_μB": 4, "structure": "One Ga lies on a 4-fold site of Sb, with 4 Ga at 2.50 to 2.58 Å. One Ga lies on a 4-fold site of Sb, with 4 Ga at 2.48 to 2.54 Å. Those two atoms are 4.32 Å apart. Its largest moments, in μB, are 0.40 on Ga, 0.32 on Ga, 0.27 on Ga, 0.13 on Ga, 0.13 on Ga and 0.10 on Ga.", "energy_eV": {"HSE06": 5414.161}, "of_which_Kumagai_Oba_correction_eV": 0}, {"method": "HSE06, with r²SCAN's change to the finer mesh in its energy", "charge": -2, "stable_for_fermi_levels_eV": [0.0, 0.63], "net_spin_μB": 0, "structure": "One Ga lies 0.32 Å from a 4-fold site of Sb, with 3 Ga at 2.45 to 2.46 Å. One Ga lies on a 4-fold site of Sb, with 4 Ga at 2.43 to 2.50 Å. Those two atoms are 4.56 Å apart.", "energy_eV": {"HSE06": 5414.095}, "of_which_Kumagai_Oba_correction_eV": 0.368, "nearest_atoms": ["Ga 1.61 -1.61 -0.03", "Ga -1.61 1.61 0.03", "Ga -3.06 0.16 -1.27", "Ga -0.38 0.38 1.73", "Ga -0.15 3.06 -1.27", "Ga -0.10 -2.86 -1.25", "Ga 2.86 0.10 -1.25", "Ga 2.86 -2.86 1.69", "Ga -2.96 2.96 1.65"], "next_state_found": {"method": "HSE06, with r²SCAN's change to the finer mesh in its energy", "higher_by_eV": {"HSE06": 0.26}, "net_spin_μB": 2, "structure": "One Ga lies on a 4-fold site of Sb, with 4 Ga at 2.44 to 2.54 Å. One Ga lies on a 4-fold site of Sb, with 4 Ga at 2.45 to 2.54 Å. Those two atoms are 4.27 Å apart. Its largest moments, in μB, are 0.24 on Ga, 0.21 on Ga and 0.21 on Ga."}}, {"method": "HSE06, with r²SCAN's change to the finer mesh in its energy", "charge": -3, "stable_for_fermi_levels_eV": [0.63, 0.76], "net_spin_μB": 1, "structure": "One Ga lies on a 4-fold site of Sb, with 4 Ga at 2.44 to 2.54 Å. One Ga lies on a 4-fold site of Sb, with 4 Ga at 2.44 to 2.54 Å. Those two atoms are 4.23 Å apart. Its largest moments, in μB, are 0.22 on Ga, 0.15 on Ga and 0.15 on Ga.", "energy_eV": {"HSE06": 5414.728}, "of_which_Kumagai_Oba_correction_eV": 0.75, "nearest_atoms": ["Ga 0.00 -1.49 -1.49", "Ga 0.00 1.49 1.49", "Ga 1.40 -0.09 -2.92", "Ga 1.40 2.92 0.08", "Ga 1.39 -2.93 -0.08", "Ga 1.39 0.08 2.93", "Ga -1.51 -2.90 -2.87", "Ga -1.51 2.87 2.89", "Ga -1.41 -0.01 0.01"]}, {"method": "HSE06, with r²SCAN's change to the finer mesh in its energy", "charge": -4, "stable_for_fermi_levels_eV": null, "net_spin_μB": 0, "structure": "One Ga lies on a 4-fold site of Sb, with 4 Ga at 2.43 to 2.46 Å. One Ga lies on a 4-fold site of Sb, with 4 Ga at 2.43 to 2.46 Å. Those two atoms are 4.23 Å apart.", "energy_eV": {"HSE06": 5415.579}, "of_which_Kumagai_Oba_correction_eV": 1.246}], "search": {"charges_tried": [-6, -5, -4, -3, -2, -1, 0, 1, 2], "r2SCAN_relaxations_in_the_small_cell": 343, "r2SCAN_relaxations_in_the_main_cell": 28, "HSE06_relaxations": 13}, "host_crystal": {"lattice": "relaxed in r²SCAN", "primitive_cell_Å": ["3.0663 -3.0663 0.0000", "-3.0662 0.0000 -3.0659", "3.0663 3.0663 0.0000"], "atoms_Å": ["Ga 3.0663 3.0663 0.0000", "Sb 1.5332 -1.5332 -1.5330"], "static_permittivity_in_r2SCAN_xx_yy_zz": [16.8, 16.8, 16.8], "supercells": {"small": {"atoms": 64, "nearest_image_Å": 12.3}, "main": {"atoms": 216, "nearest_image_Å": 18.4, "matrix": [[3, 6, 3], [3, 0, 3], [3, 0, -3]], "k_point": [0.23, -0.23, -0.25]}, "large": {"atoms": 384, "nearest_image_Å": 24.5}}}, "notes_on_the_results": {"notes_with_values_in_HSE06_unless_they_name_another_method": ["Ga_Sb–Ga_Sb(0) has a state whose carrier is too diffuse for this cell (32% of it is on the far half of the atoms), which isn't counted. As the cell gives it, it would be stable by up to 0.26 eV, so a level near that band may be missing.", "Ga_Sb–Ga_Sb(-1) has a state whose carrier is too diffuse for this cell (31% of it is on the far half of the atoms), which isn't counted. As the cell gives it, it would be stable by up to 0.18 eV, so a level near that band may be missing.", "Ga_Sb(0) has another spin within 0.1 eV, so its spin is undecided.", "Ga_Sb(0) is at one k-point alone, with no change to the finer mesh.", "Ga_Sb(-1) is at one k-point alone, with no change to the finer mesh."]}, "run_times": ["search of many r²SCAN relaxations, four at a time, in the small cell, 11 runs (64 atoms): 667 to 2,501 s each on 16 vCPUs (AMD EPYC).", "r²SCAN relaxation, in the main cell, 30 runs: 6 to 22 s each on one H100.", "HSE06 band edges, in the primitive cell (2 atoms): 10 s on 32 vCPUs (AMD EPYC).", "r²SCAN band edges, in the primitive cell, 2 runs (2 atoms): 6 to 26 s each on 32 vCPUs (AMD EPYC).", "HSE06 relaxation, in the main cell, 14 runs: 19 to 76 s each on one H100.", "r²SCAN single point, in the main cell on 2×2×2 k-points, 21 runs: 12 to 29 s each on one H100.", "r²SCAN single point, in the main cell, 8 runs: 5 to 9 s each on one H100.", "r²SCAN relaxation, in the large cell, 6 runs: 14 to 41 s each on one H100."]}